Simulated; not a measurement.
{"formula": "LaAuBi2", "space_group": "P4/nmm", "property": "electric field gradients and quadrupole couplings", "method": {"name": "r²SCAN+rVV10", "program": "dft", "known_error": "These runs use's own PAW data, which differ from the ground state's."}, "notes": ["Spin–orbit coupling is left out, which can move the gradients at and beside Au and Bi. In our tests it moved some heavy elements' by next to nothing, and Bi's in Bi₂Se₃ by over half."], "caution": "Some of these results are doubtful; see the notes after them.", "values": {"sites": {"La": {"Vzz_1e21_V_per_m2": -1.64, "asymmetry": 0.0, "isotope": "139La", "quadrupole_coupling_size_MHz": 8.18, "highest_NQR_line_MHz": 1.75}, "Au": {"Vzz_1e21_V_per_m2": -3.73, "asymmetry": 0.0, "isotope": "197Au", "quadrupole_coupling_size_MHz": 49.4, "highest_NQR_line_MHz": 24.7}, "Bi1": {"Vzz_1e21_V_per_m2": -75.0, "asymmetry": 0.0, "Vzz_axis": "along c", "isotope": "209Bi", "quadrupole_coupling_size_MHz": 765, "highest_NQR_line_MHz": 128}, "Bi2": {"Vzz_1e21_V_per_m2": 48.4, "asymmetry": 0.0, "Vzz_axis": "along c", "isotope": "209Bi", "quadrupole_coupling_size_MHz": 494, "highest_NQR_line_MHz": 82.3}}}, "structure": {"origin_choice": 2, "cell": {"a": 4.671, "c": 10.134}, "sites": [["La", "2c", 0.25, 0.25, 0.2373], ["Au", "2a", 0.75, 0.25, 0], ["Bi", "2b", 0.75, 0.25, 0.5], ["Bi", "2c", 0.25, 0.25, 0.82]], "relaxed_in": "r²SCAN+rVV10", "starting_structure": "a calculated one from the Materials Project"}, "ground_state": {"method": "r²SCAN+rVV10", "program": "dft", "energy_above_hull_meV_per_atom": 54, "magnetic_order": "none"}, "notes_on_the_results": {"notes": ["The gradients are for atoms at rest. Vzz is the tensor's principal value of largest size. A coupling is the size of eQVzz/h, for the isotope's tabulated quadrupole moment Q (Stone, IAEA, INDC(NDS)-0833, 2021, and for Bi arXiv:2503.19488). A site's number counts its element's sites in the structure's order.", "By Löwdin's projections in the DFT code, Bi1's p orbital along the axis of Vzz holds 1.34 electrons, and the two across it 0.99 each on average; Bi2's p orbital along the axis of Vzz holds 1.10 electrons, and the two across it 1.22 each on average. These counts move charge from anions to cations, so they compare only between sites with like neighbours, and to about 0.03 electron. In our tests such counts followed large changes of a gradient, but not always those of about 10%.", "The gradient at Au is less sure than the known error says. Those of linear gold(I) were 11 to 38% too small, and those of square-planar gold(III) up to 1.9 mm/s off, most of all where the measured one is near zero.", "At La and Au, a coarser mesh of k-points may change the gradient by up to a quarter, or by 0.04 × 10²¹ V/m² where it is small.", "The remaining notes are on the crystal's structure and ground state.", "Learned potentials relaxed some other structures of this formula and put them higher, and DFT didn't calculate them, so one may still be lower."]}, "run_times": {"this_property": ["r²SCAN+rVV10 single point with electric field gradients (8 atoms, 1,800 k-points): 1.8 min on 4 vCPUs (Intel Xeon).", "r²SCAN+rVV10 single point with electric field gradients on a coarser k-mesh as a check (8 atoms, 968 k-points): 39 s on 4 vCPUs (Intel Xeon).", "r²SCAN+rVV10 single point (8 atoms, 384 k-points): 16 s on 4 vCPUs (AMD EPYC).", "Together these used 11 vCPU-minutes."]}}